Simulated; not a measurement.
{"formula": "MgPt4CuAl2", "space_group": "R-3m", "property": "electric field gradients and quadrupole couplings", "method": {"name": "r²SCAN", "program": "dft", "known_error": "These runs use's own PAW data, which differ from the ground state's."}, "notes": ["The gradients are for atoms at rest. Vzz is the tensor's principal value of largest size. A coupling is the size of eQVzz/h, for the isotope's tabulated quadrupole moment Q (Stone, IAEA, INDC(NDS)-0833, 2021). A site's number counts its element's sites in the structure's order.", "Spin–orbit coupling is left out, which can move the gradients at and beside Pt. In our tests it moved some heavy elements' by next to nothing, and Bi's in Bi₂Se₃ by over half."], "caution": "Some of these results are doubtful; see the notes after them.", "values": {"sites": {"Mg": {"Vzz_1e21_V_per_m2": 0.09, "asymmetry": 0.0, "isotope": "25Mg", "quadrupole_coupling_size_MHz": 0.453, "highest_NQR_line_MHz": 0.136}, "Pt1": {"Vzz_1e21_V_per_m2": 5.6, "asymmetry": 0.0, "Vzz_axis": "along c (along its bonds to Al and Mg)"}, "Pt2": {"Vzz_1e21_V_per_m2": -6.02, "asymmetry": 0.0, "Vzz_axis": "along c (along its bonds to Al and Cu)"}, "Cu": {"Vzz_1e21_V_per_m2": -0.05, "asymmetry": 0.0, "isotope": "63Cu", "quadrupole_coupling_size_MHz": 0.282, "highest_NQR_line_MHz": 0.141}, "Al": {"Vzz_1e21_V_per_m2": 0.12, "asymmetry": 0.0, "isotope": "27Al", "quadrupole_coupling_size_MHz": 0.425, "highest_NQR_line_MHz": 0.128}}}, "structure": {"cell": {"a": 4.319, "c": 21.192}, "sites": [["Mg", "3a", 0, 0, 0], ["Pt", "6c", 0, 0, 0.1257], ["Pt", "6c", 0, 0, 0.3763], ["Cu", "3b", 0, 0, 0.5], ["Al", "6c", 0, 0, 0.2485]], "relaxed_in": "r²SCAN", "starting_structure": "a calculated one from the Alexandria database"}, "ground_state": {"method": "r²SCAN", "program": "dft", "energy_above_hull_meV_per_atom": 55, "magnetic_order": "none"}, "notes_on_the_results": {"notes": ["By Löwdin's projections in the DFT code, Pt1's d orbitals hold 9.17 electrons, and dxy + dx²−y² − (dxz + dyz)/2 − dz² is −0.02, with z along the axis of Vzz; Pt2's d orbitals hold 9.22 electrons, and dxy + dx²−y² − (dxz + dyz)/2 − dz² is +0.02, with z along the axis of Vzz. These counts move charge from anions to cations, so they compare only between sites with like neighbours, and to about 0.03 electron. A positive imbalance makes Vzz more positive, but uneven p orbitals, which aren't counted, often outweigh it.", "The gradient at Pt1 and Pt2 is what is left of large parts that cancel.", "At Mg, Cu and Al, a coarser mesh of k-points may change the gradient by up to a quarter, or by 0.04 × 10²¹ V/m² where it is small.", "We haven't compared a gradient at Pt1 and Pt2 with measurement, so the known error doesn't cover it."]}, "run_times": {"this_property": ["r²SCAN single point with electric field gradients (8 atoms, 4,000 k-points): 2.3 min on 4 vCPUs (Intel Xeon).", "r²SCAN single point with electric field gradients on a coarser k-mesh as a check (8 atoms, 1,728 k-points): 50 s on 4 vCPUs (Intel Xeon).", "r²SCAN single point (8 atoms, 864 k-points): 22 s on 4 vCPUs (AMD EPYC).", "Together these used 14 vCPU-minutes."]}}